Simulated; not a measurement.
{"formula": "RbTl2AlF6", "space_group": "R-3m", "property": "orbital make-up of the electronic states", "method": {"name": "r²SCAN, with Löwdin's projections of the states", "program": "our DFT code", "known_error": "In our tests on 61 crystals, our DFT code and VASP agreed within 0.05 eV on a centre and 1 point on a share nine times in ten, but another choice of orbitals often changes a share by 10 to 60% of itself, and typically moves a centre by 0.1 eV, or by 0.3 for an early metal's d and 0.7 for a metal's p."}, "notes": ["Our DFT code projects the states on free atoms' orbitals, made orthogonal by Löwdin's method, and our own script averages over energy, so counts and shares are approximate.", "A shell's centre is the mean energy of the middle 80% of its filled states, over all its element's atoms, and its marks are the means around their 10% and 90% points. Its count includes its share of the bonds, so a formally empty shell has one too.", "What a shell has below the lowest energy that is counted, as in the 2s bands of N, O and F, is left out, so its count can be short.", "Energies are from the valence-band top, and states are counted down to −12 eV, or −17 for Rb 4p and Tl 6s. A shell may have gaps between its marks, so its centre is a mean and needn't be a level. Weight in a distant band can pull a mark far out, and the centre too.", "The shares of the highest filled and the lowest empty state are means over any states that are degenerate with them. Those within 0.3 eV can differ, since a flatter band nearby can outweigh that state.", "The rest of the states lies in shells that aren't named, such as most elements' outer s, or in no orbital, as between the atoms. Most metals' empty p shells aren't projected on, so their neighbours' counts and shares take in part of that weight.", "These states are calculated without spin–orbit coupling, which would split Rb 4p and Tl 6p.", "The remaining notes are on the crystal's structure and ground state.", "Without spin–orbit coupling, the gap in r²SCAN of a halide of Tl or Pb is typically about 10% too narrow.", "With spin–orbit coupling a gap in r²SCAN is usually too narrow, so it needn't be nearer the real one than the gap without."], "structure": {"cell": {"a": 5.891, "c": 18.258}, "sites": [["Rb", "3a", 0, 0, 0], ["Tl", "6c", 0, 0, 0.2205], ["Al", "3b", 0, 0, 0.5], ["F", "18h", 0.1474, 0.8526, 0.5561]], "relaxed_in": "r²SCAN", "starting_structure": "a calculated one from the Alexandria database"}, "values": {"filled_shells": {"Rb 4p": {"electrons_per_atom": 6.0, "centre_eV": -7.99, "lower_mark_eV": -8.1, "upper_mark_eV": -7.5}, "Tl 6s": {"electrons_per_atom": 1.8, "centre_eV": -1.78, "lower_mark_eV": -4.2, "upper_mark_eV": -0.1}, "Tl 6p": {"electrons_per_atom": 0.4, "centre_eV": -2.51, "lower_mark_eV": -5.1, "upper_mark_eV": -0.4}, "Al 3p": {"electrons_per_atom": 0.5, "centre_eV": -3.81, "lower_mark_eV": -4.2, "upper_mark_eV": -3.3}, "F 2p": {"electrons_per_atom": 5.7, "centre_eV": -2.4, "lower_mark_eV": -4.2, "upper_mark_eV": -1.1}}, "shares_within_0.3_eV_of_the_valence_band_top_percent": {"Tl 6s": 50, "F 2p": 45, "Tl 6p": 3, "the rest": 1}, "shares_within_0.3_eV_of_the_conduction_band_bottom_percent": {"Tl 6p": 76, "F 2p": 5, "Tl 6s": 1, "the rest": 18}, "shares_of_the_highest_filled_state_percent": {"F 2p": 51, "Tl 6s": 45, "Tl 6p": 2, "Al 3p": 1, "the rest": 1}, "shares_of_the_lowest_empty_state_percent": {"Tl 6p": 77, "F 2p": 3, "the rest": 20}}, "ground_state": {"method": "r²SCAN", "program": "our DFT code", "energy_above_hull_meV_per_atom": 2, "magnetic_order": "none"}, "notes_on_the_results": {"notes": ["The highest energy at which Rb 4p holds most of the states is −7.88 eV, and the next band begins 2.65 eV above that."]}, "run_times": {"this_property": ["Our DFT code, r²SCAN single point with density of states (10 atoms, 5×5×5 k-mesh, 11×11×11 k-mesh for the density of states): 6 s on 16 vCPUs (AMD EPYC)."]}}